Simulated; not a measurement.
{"formula": "Ho3ReO7", "space_group": "C222_1", "property": "magnetic ordering temperature, exchange couplings and magnons", "method": {"name": "r²SCAN linear response, with a classical Monte Carlo", "program": "Our DFT code and UppASD 6.0.2"}, "notes": ["The spins are turned slightly, with all the electrons free to relax, and the energy is mapped on E = −Σ J e·e over pairs of unit vectors, so a positive J favours parallel spins.", "The magnons are from linear spin-wave theory without anisotropy.", "The Curie–Weiss temperature is much rougher than an ordering temperature, and can have the wrong sign where couplings compete.", "A coupling's neighbours are the number of such pairs that an atom of its first site has, on average.", "With the same couplings, quantum spins S would have mean-field and Curie–Weiss temperatures (S + 1)/S times as large as these classical ones.", "The values leave out spin–orbit coupling.", "The remaining notes are on the crystal's structure and ground state.", "Ho is calculated as trivalent, with its 4f electrons held in the core, so their moment and levels are left out. Its PAW file is pslibrary's, regenerated with an added f projector that was set by agreement with VASP.", "r²SCAN can choose the wrong magnetic order, or give one to a crystal that really has none."], "caution": "The crystal's structure or ground state is in some doubt; see the notes after the results.", "structure": {"cell": {"a": 7.448, "b": 10.408, "c": 7.343}, "sites": [["Ho", "4a", 0.04, 0, 0], ["Ho", "8c", 0.2315, 0.2679, 0.7575], ["Re", "4a", 0.5023, 0, 0], ["O", "4b", 0, 0.1303, 0.25], ["O", "4b", 0, 0.5754, 0.25], ["O", "4b", 0, 0.8634, 0.25], ["O", "8c", 0.1749, 0.3698, 0.0392], ["O", "8c", 0.2041, 0.3777, 0.4761]], "relaxed_in": "r²SCAN", "starting_structure": "a calculated one from the Materials Project"}, "values": {"neel_temperature_without_4f_moments_K": 53, "mean_field_temperature_without_4f_moments_K": 117, "curie_weiss_temperature_without_4f_moments_K": -91, "model_keeps_the_order": true, "magnon_bandwidth_meV": 36, "fastest_magnon_speed_km_per_s": 18, "slowest_magnon_speed_km_per_s": 5.7, "mean_spins_with_what_they_induce_μB": {"Re": 1.89}, "chief_couplings": [{"pair": "Re–Re", "distance_Å": 3.67, "neighbours": 2, "spins": "opposed", "J_meV": -12.4}, {"pair": "Re–Re", "distance_Å": 6.4, "neighbours": 4, "spins": "parallel", "J_meV": 0.5}, {"pair": "Re–Re", "distance_Å": 7.34, "neighbours": 2, "spins": "parallel", "J_meV": 0.7}, {"pair": "Re–Re", "distance_Å": 7.36, "neighbours": 4, "spins": "opposed", "J_meV": -0.5}]}, "ground_state": {"method": "r²SCAN", "program": "our DFT code", "energy_above_hull_meV_per_atom": 27, "magnetic_order_without_4f_moments": "antiferromagnetic"}, "notes_on_the_results": {"notes": ["In this calculation it is an insulator. The 4f spins of Ho are left out, since those electrons are held in the core. So these results are for the other spins alone. In the real crystal the 4f spins couple to those, which can change the order, its temperature and its magnons, most where the other spins' own couplings are weak.", "All of one atom's couplings add up to: Re +30.2 meV. In such a sum each counts as positive where it favours this order. The model fades them out between 7 and 14 Å, and each sum is of the faded ones, though the chief couplings are given whole. In the model, parallel spins lie 27 meV per spin above this order, with the structure held.", "In the model this order is stable against every small turn, so no spiral, canting or other order lies lower.", "The response is on a k-mesh of 180 points, with a smearing of 0.05 eV.", "Moments on 4d and 5d elements, here Re, often shrink when they're turned far, which this model leaves out.", "The remaining notes are on the crystal's structure and ground state.", "Without a U, the gap in r²SCAN of a compound with moments on an open d shell can be several times too narrow.", "The ground state leaves out spin–orbit coupling, which is strong on Re, and can change or remove the moments, and with them the order and any gap."]}, "run_times": {"this_property": ["Our DFT code, r²SCAN single point (22 atoms, 60 k-points, spin-polarised, light settings): 11 s on 16 vCPUs (AMD EPYC).", "Our DFT code, r²SCAN single point with exchange couplings (22 atoms, 180 k-points, spin-polarised): 6.6 min on 16 vCPUs (Intel Xeon).", "UppASD, classical Heisenberg Monte Carlo temperature scan with the model's ground state and spin waves (2 spins and 82 couplings per cell, supercells of some thousands of spins): 94 s on 2 vCPUs (AMD EPYC).", "Together these used 1.9 vCPU-hours."]}}